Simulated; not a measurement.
{"formula": "Sr3Ce2UP6", "space_group": "C2/m", "property": "electric field gradients and quadrupole couplings", "method": {"name": "r²SCAN+rVV10", "program": "dft", "known_error": "In our tests on 74 crystals, none a known magnet or with a U, 83 quadrupole couplings lay typically 10% from the measured ones, but small ones can be far off, and in four salts with nearly degenerate d orbitals Fe's Mössbauer splittings were mostly 1.6 to 3 times too large."}, "notes": ["The gradients are for atoms at rest. Vzz is the tensor's principal value of largest size. A coupling is the size of eQVzz/h, for the isotope's tabulated quadrupole moment Q (Stone, IAEA, INDC(NDS)-0833, 2021). A site's number counts its element's sites in the structure's order.", "Spin–orbit coupling is left out, which can move the gradients at and beside Ce and U. In our tests it moved some heavy elements' by next to nothing, and Bi's in Bi₂Se₃ by over half.", "The gradients are those of the magnetic state, whose order, uneven filling of the orbitals or slight distortion can give a site a gradient or an asymmetry that the structure's symmetry forbids. Where it makes a site's atoms differ, the largest is given. An NQR line leaves out the hyperfine field of that order, which would split it.", "The remaining notes are on the crystal's structure and ground state.", "r²SCAN leaves the 4f electron of trivalent Ce at the Fermi level, which can make an insulator a metal. A partly filled 4f shell has several states in r²SCAN, and a calculation can end in one that is up to 0.1 eV per atom above the lowest.", "A partly filled 5f shell has several states in r²SCAN, and a calculation can end in one that is up to 0.1 eV per atom above the lowest, with another gap and another ranking of the magnetic orders. In our tests, r²SCAN's volumes for metals with moments on uranium ran from 4% too small to 7% too large.", "r²SCAN+rVV10 can give a metal moments that are too large, or that the real one lacks, and can choose the wrong order."], "caution": "Some of these results are doubtful; see the notes after them.", "values": {"sites": {"Sr1": {"Vzz_1e21_V_per_m2": -3.44, "asymmetry": 0.76, "Vzz_axis": "at 42° to its shortest bond (to P)", "isotope": "87Sr", "quadrupole_coupling_size_MHz": 25.3, "highest_NQR_line_MHz": 4.02}, "Sr2": {"Vzz_1e21_V_per_m2": -2.71, "asymmetry": 0.11, "Vzz_axis": "along c", "isotope": "87Sr", "quadrupole_coupling_size_MHz": 20.0, "highest_NQR_line_MHz": 3.32}, "Ce": {"Vzz_1e21_V_per_m2": null}, "U": {"Vzz_1e21_V_per_m2": null}, "P1": {"Vzz_1e21_V_per_m2": 0.54, "asymmetry": 0.67}, "P2": {"Vzz_1e21_V_per_m2": 0.59, "asymmetry": 0.6}}}, "structure": {"cell": {"a": 7.269, "b": 12.589, "c": 7.336, "beta": 109.32}, "sites": [["Sr", "2a", 0, 0, 0], ["Sr", "4g", 0, 0.3313, 0], ["Ce", "4h", 0, 0.1663, 0.5], ["U", "2d", 0, 0.5, 0.5], ["P", "4i", 0.2532, 0, 0.7174], ["P", "8j", 0.2327, 0.3399, 0.7184]], "relaxed_in": "r²SCAN+rVV10", "starting_structure": "a calculated one from the Alexandria database"}, "ground_state": {"method": "r²SCAN+rVV10", "program": "dft", "energy_above_hull_meV_per_atom": 0, "magnetic_order": "antiferromagnetic"}, "notes_on_the_results": {"notes": ["In 10²¹ V/m², Vzz comes out as +4.5 (asymmetry 0.02) at Ce and +7.92 (asymmetry 0.11) at U. That isn't given as a value, since the f shell may be partly filled, and this calculation can't be relied on for which of its orbitals are filled.", "At P1 and P2, a coarser mesh of k-points may change the gradient by up to a quarter, or by 0.04 × 10²¹ V/m² where it is small.", "The remaining notes are on the crystal's structure and ground state.", "The ground state's moments on uranium are the spins alone, without the orbital moments that spin–orbit coupling brings. The real moments on uranium, and their order, may be quite different, and in many such metals they vanish.", "The ground state's Fermi level lies less than 0.1 eV above a gap of about 0.6 eV, with 2 electrons between them for every 24 atoms, and less than 0.1 eV below a gap of about 0.3 eV, with 2 holes between them for every 24 atoms. DFT can miss strong correlation in the 5f bands of uranium, so the real states at the Fermi level may be quite different."]}, "run_times": {"this_property": ["r²SCAN+rVV10 single point with electric field gradients, 2 runs (24 atoms, spin-polarised): 1.8 min (144 k-points) and 7.2 min (300 k-points) on 16 vCPUs."]}}